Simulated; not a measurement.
{"material": "Cu(111) on Ta₂Si(101) (CuAl₂ structure)", "family": "metal films on silicides and a germanide", "design": {"metal": "Cu(111)", "substrate": "Ta2Si(101)"}, "interface": "Cu(111) on Ta₂Si(101) (CuAl₂ structure)", "metal_structure": "fcc", "model": "A clean film on a clean face, at 0 K. It is strained to a common cell with at least six of its atoms to a layer, and never to a smaller one or a multiple of that, even where the two lattices match, so it usually meets the face at many different sites. The work of adhesion is the work to part them, or twice the metal's surface energy if that is less. The contact angle follows from it by the Young–Dupré equation.", "method": "r²SCAN+rVV10 with PAW at 450 eV, in the DFT code. The learned potential PET-MAD searched for the face's reconstruction and the film's placing, and DFT relaxed the lowest that it found, with the ceramic's lower half held and the film's outer layers rigid. There is no dipole correction. Each material's crystal and surface energy, and an insulator's band edges, were calculated once beforehand, and aren't among this design's timed runs.", "check_against_measurements": {"summary": "No measurement of wetting was found for these crystals, so the values are unchecked. On insulating oxides and halides, the same method's changes were 0.73 J/m² off, against 0.84 for predicting none.", "properties": {}}, "caution": "Some of these results are doubtful; see the notes after them.", "work_of_adhesion_J_per_m2": 3.66, "work_to_part_J_per_m2": 3.66, "work_to_part_before_sides_relax_J_per_m2": 4.93, "work_to_part_by_PET_MAD_J_per_m2": 3.15, "given_back_as_sides_relax_J_per_m2": {"film": 1.08, "ceramic": 0.19}, "contact_angle_degrees": 13, "metal_surface_energy_J_per_m2": 1.85, "ceramic_surface_energy_mean_of_both_faces_J_per_m2": 3.06, "first_layer_above_highest_ceramic_atom_angstrom": 1.76, "first_layer_to_nearest_ceramic_atom": {"Cu–Ta": {"least_angstrom": 2.52, "mean_angstrom": 2.72, "film_atoms": 14, "film_atoms_near_the_least": 12, "near_means_within_angstrom": 0.35}, "Cu–Si": {"least_angstrom": 2.34, "mean_angstrom": 2.73, "film_atoms": 14, "film_atoms_near_the_least": 7, "near_means_within_angstrom": 0.35}}, "in_the_top_angstrom_of_a_cell_of_the_bare_face": "1 Si and 2 Ta", "area_angstrom2": 73.4, "film_principal_strains": [-0.0015, -0.0435], "angle_as_laid_between_film_shortest_in_plane_bond_and_face_shortest_repeat_degrees": 0.0, "k_mesh": [5, 2, 1], "crystals": ["Ta₂Si is indexed in I4/mcm, with a = 6.153 Å, c = 5.041 Å, as DFT relaxed it. It started from the Materials Project's entry mp-2783, which PET-MAD relaxed first."], "structure_relaxed_by_PET_MAD": {"cell_angstrom": [[5.028, 0.0, 0.0], [1.238, 14.601, 0.0], [0.0, 0.0, 29.573]], "elements": ["Ta", "Ta", "Ta", "Si", "Si", "Si", "Ta", "Ta", "Ta", "Ta", "Ta", "Ta", "Si", "Si", "Si", "Ta", "Ta", "Ta", "Ta", "Ta", "Ta", "Si", "Si", "Si", "Ta", "Ta", "Ta", "Ta", "Ta", "Ta", "Si", "Si", "Si", "Ta", "Ta", "Ta", "Ta", "Ta", "Ta", "Si", "Si", "Si", "Ta", "Ta", "Ta", "Ta", "Ta", "Ta", "Si", "Si", "Si", "Ta", "Ta", "Ta", "Cu", "Cu", "Cu", "Cu", "Cu", "Cu", "Cu", "Cu", "Cu", "Cu", "Cu", "Cu", "Cu", "Cu", "Cu", "Cu", "Cu", "Cu", "Cu", "Cu", "Cu", "Cu", "Cu", "Cu", "Cu", "Cu", "Cu", "Cu", "Cu", "Cu", "Cu", "Cu", "Cu", "Cu", "Cu", "Cu", "Cu", "Cu", "Cu", "Cu", "Cu", "Cu", "Cu", "Cu", "Cu", "Cu", "Cu", "Cu", "Cu", "Cu", "Cu", "Cu", "Cu", "Cu", "Cu", "Cu"], "positions_angstrom": [[4.283, 3.185, 5.583], [3.02, 8.052, 5.583], [1.756, 12.919, 5.583], [1.822, 2.457, 5.5], [5.587, 7.324, 5.5], [4.324, 12.191, 5.5], [3.151, 0.211, 6.112], [1.888, 5.078, 6.112], [5.652, 9.945, 6.112], [0.558, 0.839, 7.254], [4.323, 5.706, 7.254], [3.06, 10.573, 7.254], [0.638, 3.444, 7.668], [4.403, 8.31, 7.668], [3.139, 13.177, 7.668], [3.126, 2.754, 7.96], [1.862, 7.62, 7.96], [5.627, 12.487, 7.96], [3.117, 0.24, 9.278], [1.854, 5.107, 9.278], [5.618, 9.974, 9.278], [4.363, 4.405, 9.57], [3.1, 9.272, 9.57], [1.836, 14.139, 9.57], [0.628, 2.134, 9.935], [4.392, 7.001, 9.935], [3.129, 11.867, 9.935], [3.065, 2.754, 11.183], [1.802, 7.612, 11.17], [5.557, 12.481, 11.173], [4.389, 0.5, 11.553], [3.135, 5.363, 11.57], [1.862, 10.238, 11.551], [0.611, 4.646, 11.898], [4.367, 9.503, 11.901], [3.106, 14.363, 11.898], [0.654, 2.165, 13.154], [4.406, 7.032, 13.188], [3.121, 11.887, 13.187], [3.13, 1.432, 13.483], [1.866, 6.298, 13.486], [5.62, 11.162, 13.489], [3.236, 4.048, 13.847], [1.968, 8.899, 13.758], [5.677, 13.764, 13.779], [0.65, 4.685, 15.186], [4.43, 9.555, 15.191], [3.062, 14.432, 15.143], [1.96, 2.417, 15.599], [0.647, 7.269, 15.61], [4.3, 12.156, 15.658], [4.509, 1.734, 15.633], [3.189, 6.445, 15.704], [1.804, 11.484, 15.745], [9.636, 25.138, 17.74], [11.926, 28.51, 16.374], [10.197, 22.624, 17.738], [12.038, 24.637, 17.896], [6.357, 26.948, 17.991], [8.956, 27.756, 17.712], [9.046, 15.616, 17.625], [9.717, 18.47, 16.674], [11.09, 20.219, 17.787], [7.591, 22.206, 17.994], [8.407, 23.557, 16.287], [11.594, 15.454, 17.963], [7.106, 17.925, 17.601], [8.557, 20.027, 17.97], [8.755, 25.784, 19.871], [10.095, 27.833, 19.923], [8.849, 21.546, 19.941], [10.074, 23.692, 19.905], [11.3, 25.73, 20.007], [7.584, 27.886, 19.879], [7.669, 15.331, 20.006], [8.808, 17.408, 19.461], [10.042, 19.425, 19.915], [11.306, 21.555, 19.931], [7.579, 23.636, 19.998], [10.088, 15.326, 19.912], [11.319, 17.346, 19.856], [7.49, 19.422, 19.968], [7.555, 25.091, 22.017], [8.809, 27.176, 22.017], [7.56, 20.919, 22.017], [8.814, 23.005, 22.017], [10.069, 25.091, 22.017], [11.323, 27.176, 22.017], [6.311, 14.662, 22.017], [7.566, 16.747, 22.017], [8.82, 18.833, 22.017], [10.074, 20.919, 22.017], [11.328, 23.005, 22.017], [8.825, 14.662, 22.017], [10.08, 16.747, 22.017], [11.334, 18.833, 22.017], [10.067, 26.481, 24.073], [11.321, 28.567, 24.073], [10.072, 22.31, 24.073], [11.327, 24.395, 24.073], [7.553, 26.481, 24.073], [8.807, 28.567, 24.073], [8.823, 16.052, 24.073], [10.078, 18.138, 24.073], [11.332, 20.224, 24.073], [7.558, 22.31, 24.073], [8.813, 24.395, 24.073], [11.338, 16.052, 24.073], [7.564, 18.138, 24.073], [8.818, 20.224, 24.073]]}, "structure_relaxed_by_DFT": {"cell_angstrom": [[5.028, 0.0, 0.0], [1.238, 14.601, 0.0], [0.0, 0.0, 29.573]], "elements": ["Ta", "Ta", "Ta", "Si", "Si", "Si", "Ta", "Ta", "Ta", "Ta", "Ta", "Ta", "Si", "Si", "Si", "Ta", "Ta", "Ta", "Ta", "Ta", "Ta", "Si", "Si", "Si", "Ta", "Ta", "Ta", "Ta", "Ta", "Ta", "Si", "Si", "Si", "Ta", "Ta", "Ta", "Ta", "Ta", "Ta", "Si", "Si", "Si", "Ta", "Ta", "Ta", "Ta", "Ta", "Ta", "Si", "Si", "Si", "Ta", "Ta", "Ta", "Cu", "Cu", "Cu", "Cu", "Cu", "Cu", "Cu", "Cu", "Cu", "Cu", "Cu", "Cu", "Cu", "Cu", "Cu", "Cu", "Cu", "Cu", "Cu", "Cu", "Cu", "Cu", "Cu", "Cu", "Cu", "Cu", "Cu", "Cu", "Cu", "Cu", "Cu", "Cu", "Cu", "Cu", "Cu", "Cu", "Cu", "Cu", "Cu", "Cu", "Cu", "Cu", "Cu", "Cu", "Cu", "Cu", "Cu", "Cu", "Cu", "Cu", "Cu", "Cu", "Cu", "Cu", "Cu", "Cu"], "positions_angstrom": [[4.283, 3.185, 5.583], [3.02, 8.052, 5.583], [1.756, 12.919, 5.583], [1.822, 2.457, 5.5], [5.587, 7.324, 5.5], [4.324, 12.191, 5.5], [3.151, 0.211, 6.112], [1.888, 5.078, 6.112], [5.652, 9.945, 6.112], [0.558, 0.839, 7.254], [4.323, 5.706, 7.254], [3.06, 10.573, 7.254], [0.638, 3.444, 7.668], [4.403, 8.31, 7.668], [3.139, 13.177, 7.668], [3.126, 2.754, 7.96], [1.862, 7.62, 7.96], [5.627, 12.487, 7.96], [3.117, 0.24, 9.278], [1.854, 5.107, 9.278], [5.618, 9.974, 9.278], [4.363, 4.405, 9.57], [3.1, 9.272, 9.57], [1.836, 14.139, 9.57], [0.628, 2.134, 9.935], [4.392, 7.001, 9.935], [3.129, 11.867, 9.935], [3.101, 2.769, 11.204], [1.835, 7.628, 11.192], [5.592, 12.494, 11.196], [4.379, 0.509, 11.546], [3.128, 5.376, 11.567], [1.857, 10.251, 11.552], [0.605, 4.682, 11.873], [4.365, 9.541, 11.872], [3.097, 14.399, 11.877], [0.615, 2.149, 13.165], [4.383, 7.019, 13.206], [3.099, 11.876, 13.219], [3.099, 1.454, 13.488], [1.845, 6.315, 13.493], [5.594, 11.185, 13.505], [3.196, 4.057, 13.831], [1.906, 8.91, 13.759], [5.619, 13.779, 13.768], [0.642, 4.694, 15.17], [4.425, 9.567, 15.188], [3.059, 14.443, 15.131], [1.932, 2.419, 15.582], [0.612, 7.27, 15.609], [4.286, 12.158, 15.649], [4.481, 1.74, 15.619], [3.17, 6.439, 15.692], [1.798, 11.49, 15.733], [9.625, 25.15, 17.692], [11.904, 28.526, 16.364], [10.179, 22.618, 17.708], [12.004, 24.61, 17.841], [6.365, 26.925, 17.929], [8.966, 27.821, 17.661], [8.963, 15.687, 17.599], [9.694, 18.47, 16.655], [11.101, 20.206, 17.728], [7.565, 22.188, 17.934], [8.396, 23.56, 16.272], [11.506, 15.471, 17.94], [7.153, 17.924, 17.581], [8.568, 20.034, 17.939], [8.731, 25.784, 19.805], [10.082, 27.82, 19.864], [8.835, 21.545, 19.882], [10.057, 23.692, 19.857], [11.279, 25.723, 19.941], [7.56, 27.872, 19.831], [7.637, 15.304, 19.938], [8.783, 17.397, 19.573], [10.037, 19.432, 19.866], [11.295, 21.551, 19.877], [7.564, 23.628, 19.937], [10.057, 15.308, 19.874], [11.29, 17.335, 19.795], [7.473, 19.42, 19.911], [7.545, 25.071, 21.946], [8.799, 27.156, 21.946], [7.55, 20.899, 21.946], [8.804, 22.985, 21.946], [10.059, 25.071, 21.946], [11.313, 27.156, 21.946], [6.301, 14.642, 21.946], [7.556, 16.728, 21.946], [8.81, 18.813, 21.946], [10.064, 20.899, 21.946], [11.318, 22.985, 21.946], [8.815, 14.642, 21.946], [10.07, 16.728, 21.946], [11.324, 18.813, 21.946], [10.057, 26.461, 24.002], [11.311, 28.547, 24.002], [10.062, 22.29, 24.002], [11.317, 24.375, 24.002], [7.543, 26.461, 24.002], [8.797, 28.547, 24.002], [8.813, 16.032, 24.002], [10.068, 18.118, 24.002], [11.322, 20.204, 24.002], [7.548, 22.29, 24.002], [8.803, 24.375, 24.002], [11.328, 16.032, 24.002], [7.554, 18.118, 24.002], [8.808, 20.204, 24.002]]}, "notes_on_the_results": {"warnings": ["The first layer's atoms have moved sideways against one another by 0.7 Å in rms, so that layer has turned or rearranged under the rest of the film, and the results are for that structure. In PET-MAD this placing takes 3.15 J/m² to part, against a median of 3.04 for all 16.", "The first layer has been pulled out of shape. For 3 of its 14 Cu, the nearest atom of the film's other layers is 3.24 to 3.76 Å away, against 2.48 Å as it was laid. Parting the film just behind that layer wasn't calculated.", "Relaxed from where they part, the two sides would give 4.26 J/m². The work to part is less, since a side lies lower when it's relaxed as it was first made.", "In every placing that PET-MAD tried, some atom left its layer, so this interface is not abrupt."]}, "run_times": ["search of a film's placings with PET-MAD (110 atoms): 124 s on 16 vCPUs (AMD EPYC).", "r²SCAN+rVV10 relaxation of a slab, 5 runs (54 to 110 atoms): 55 to 1,351 s each on 16 vCPUs (AMD EPYC, Intel Xeon)."]}